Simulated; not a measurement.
{"series": "The cleavage of C40 crystals on (1 0 -1 1)", "what_changes": "the crystal", "about": "These values are gathered from the members' own records, and the series may have further members that aren't given here. A pair of members is compared in the methods that have both. The methods disagree on it if two put it in opposite orders, each by more than any stated margin, and it's otherwise too close to tell if one is within that margin. Signs are counted likewise. A percentage is null where the mean size is within the margin. Agreement between methods doesn't show that they're right.", "quantities": [{"quantity": "the lowest relaxed work of separation, in J/m²", "methods_and_checks": ["The work of separation is the energy to part the crystal at a cut, per unit area, and so is the sum of the two new faces' energies. The rigid one moves the two sides apart with no atom relaxed, and the traction is its slope with the opening. r²SCAN relaxed a member in VASP 6.6.1 (a patched build), and any other functional is a single point on its structures, strained to its own lattice but for HSE06 and r²SCAN+rVV10. The main method missed its check against published measurements, most of them taken from abstracts or at second hand: Griffith's toughness was off by 64% (1.3 MPa√m) at the median of 12 measured planes of metallic crystals, and too low in 9, as plastic flow adds to the real one, and the order was right in 60% of the pairs whose measurements differ by over 30%. The plane of lowest toughness was one that is seen to cleave most readily in 36 of 47 crystals."], "members": [{"member": "VSi2", "note": "No wider cell was searched. From either of two starts, a single point for PBEsol's value kept under half the moments of the state that it repeats, so it may be another magnetic state's. From either of two starts, a single point for RPBE's value kept under half the moments of the state that it repeats, so it may be another magnetic state's. r²SCAN gave the host's atoms at the faces moments of up to 0.67 μB, though the crystal isn't a magnet. It tends to overstate metals' magnetism.", "r2SCAN": 4.28, "PBEsol": 4.72, "RPBE": 3.74, "r2SCAN+rVV10": 4.82}, {"member": "MoSi2", "note": "No wider cell was searched. From either of two starts, a single point for PBEsol's value kept under half the moments of the state that it repeats, so it may be another magnetic state's. From either of two starts, a single point for RPBE's value kept under half the moments of the state that it repeats, so it may be another magnetic state's. r²SCAN gave the host's atoms at the faces moments of up to 0.24 μB, though the crystal isn't a magnet. It tends to overstate metals' magnetism. This crystal was treated as a metal, though r²SCAN gives it a gap of about 0.2 eV, so no hybrid was run.", "r2SCAN": 4.29, "PBEsol": 4.69, "RPBE": 3.74, "r2SCAN+rVV10": 4.86}], "agreement": {"margin": 0.03, "all methods": {"on_each_member's_sign": {"agree": 2, "disagree": 0}, "on_each_pair's_order": {"agree": 0, "disagree": 0, "too_close_to_tell": 1}}, "PBEsol against r2SCAN": {"on_each_member's_sign": {"agree": 2, "disagree": 0}, "on_each_pair's_order": {"agree": 0, "disagree": 0, "too_close_to_tell": 1}, "mean_difference": 0.42, "mean_absolute_difference_as_percent_of_the_mean_size": 9.8, "mean_absolute_difference_in_changes_between_members_as_percent_of_their_mean_size": null}, "RPBE against r2SCAN": {"on_each_member's_sign": {"agree": 2, "disagree": 0}, "on_each_pair's_order": {"agree": 0, "disagree": 0, "too_close_to_tell": 1}, "mean_difference": -0.545, "mean_absolute_difference_as_percent_of_the_mean_size": 12.7, "mean_absolute_difference_in_changes_between_members_as_percent_of_their_mean_size": null}, "r2SCAN+rVV10 against r2SCAN": {"on_each_member's_sign": {"agree": 2, "disagree": 0}, "on_each_pair's_order": {"agree": 0, "disagree": 0, "too_close_to_tell": 1}, "mean_difference": 0.555, "mean_absolute_difference_as_percent_of_the_mean_size": 13.0, "mean_absolute_difference_in_changes_between_members_as_percent_of_their_mean_size": null}}}, {"quantity": "the rigid work of separation, in J/m²", "methods_and_checks": ["The work of separation is the energy to part the crystal at a cut, per unit area, and so is the sum of the two new faces' energies. The rigid one moves the two sides apart with no atom relaxed, and the traction is its slope with the opening. r²SCAN relaxed a member in VASP 6.6.1 (a patched build), and any other functional is a single point on its structures, strained to its own lattice but for HSE06 and r²SCAN+rVV10. The main method missed its check against published measurements, most of them taken from abstracts or at second hand: Griffith's toughness was off by 64% (1.3 MPa√m) at the median of 12 measured planes of metallic crystals, and too low in 9, as plastic flow adds to the real one, and the order was right in 60% of the pairs whose measurements differ by over 30%. The plane of lowest toughness was one that is seen to cleave most readily in 36 of 47 crystals."], "members": [{"member": "VSi2", "note": "No wider cell was searched. From either of two starts, a single point for PBEsol's value kept under half the moments of the state that it repeats, so it may be another magnetic state's. From either of two starts, a single point for RPBE's value kept under half the moments of the state that it repeats, so it may be another magnetic state's. r²SCAN gave the host's atoms at the faces moments of up to 0.67 μB, though the crystal isn't a magnet. It tends to overstate metals' magnetism.", "r2SCAN": 4.95, "PBEsol": 5.33, "RPBE": 4.35, "r2SCAN+rVV10": 5.48}, {"member": "MoSi2", "note": "No wider cell was searched. From either of two starts, a single point for PBEsol's value kept under half the moments of the state that it repeats, so it may be another magnetic state's. From either of two starts, a single point for RPBE's value kept under half the moments of the state that it repeats, so it may be another magnetic state's. r²SCAN gave the host's atoms at the faces moments of up to 0.24 μB, though the crystal isn't a magnet. It tends to overstate metals' magnetism. This crystal was treated as a metal, though r²SCAN gives it a gap of about 0.2 eV, so no hybrid was run.", "r2SCAN": 4.77, "PBEsol": 5.11, "RPBE": 4.17, "r2SCAN+rVV10": 5.34}], "agreement": {"margin": 0.03, "all methods": {"on_each_member's_sign": {"agree": 2, "disagree": 0}, "on_each_pair's_order": {"agree": 1, "disagree": 0}}, "PBEsol against r2SCAN": {"on_each_member's_sign": {"agree": 2, "disagree": 0}, "on_each_pair's_order": {"agree": 1, "disagree": 0}, "mean_difference": 0.36, "mean_absolute_difference_as_percent_of_the_mean_size": 7.4, "mean_absolute_difference_in_changes_between_members_as_percent_of_their_mean_size": 22.2}, "RPBE against r2SCAN": {"on_each_member's_sign": {"agree": 2, "disagree": 0}, "on_each_pair's_order": {"agree": 1, "disagree": 0}, "mean_difference": -0.6, "mean_absolute_difference_as_percent_of_the_mean_size": 12.3, "mean_absolute_difference_in_changes_between_members_as_percent_of_their_mean_size": 0.0}, "r2SCAN+rVV10 against r2SCAN": {"on_each_member's_sign": {"agree": 2, "disagree": 0}, "on_each_pair's_order": {"agree": 1, "disagree": 0}, "mean_difference": 0.55, "mean_absolute_difference_as_percent_of_the_mean_size": 11.3, "mean_absolute_difference_in_changes_between_members_as_percent_of_their_mean_size": 22.2}}}, {"quantity": "the peak of the rigid traction, in GPa", "methods_and_checks": ["The work of separation is the energy to part the crystal at a cut, per unit area, and so is the sum of the two new faces' energies. The rigid one moves the two sides apart with no atom relaxed, and the traction is its slope with the opening. r²SCAN relaxed a member in VASP 6.6.1 (a patched build), and any other functional is a single point on its structures, strained to its own lattice but for HSE06 and r²SCAN+rVV10. The main method missed its check against published measurements, most of them taken from abstracts or at second hand: Griffith's toughness was off by 64% (1.3 MPa√m) at the median of 12 measured planes of metallic crystals, and too low in 9, as plastic flow adds to the real one, and the order was right in 60% of the pairs whose measurements differ by over 30%. The plane of lowest toughness was one that is seen to cleave most readily in 36 of 47 crystals."], "members": [{"member": "VSi2", "note": "No wider cell was searched. From either of two starts, a single point for PBEsol's value kept under half the moments of the state that it repeats, so it may be another magnetic state's. From either of two starts, a single point for RPBE's value kept under half the moments of the state that it repeats, so it may be another magnetic state's. r²SCAN gave the host's atoms at the faces moments of up to 0.67 μB, though the crystal isn't a magnet. It tends to overstate metals' magnetism.", "r2SCAN": 35.9, "PBEsol": 36.2, "RPBE": 32.1, "r2SCAN+rVV10": 36.8}, {"member": "MoSi2", "note": "No wider cell was searched. From either of two starts, a single point for PBEsol's value kept under half the moments of the state that it repeats, so it may be another magnetic state's. From either of two starts, a single point for RPBE's value kept under half the moments of the state that it repeats, so it may be another magnetic state's. r²SCAN gave the host's atoms at the faces moments of up to 0.24 μB, though the crystal isn't a magnet. It tends to overstate metals' magnetism. This crystal was treated as a metal, though r²SCAN gives it a gap of about 0.2 eV, so no hybrid was run.", "r2SCAN": 36.2, "PBEsol": 36.4, "RPBE": 32.4, "r2SCAN+rVV10": 37.2}], "agreement": {"margin": 0.3, "all methods": {"on_each_member's_sign": {"agree": 2, "disagree": 0}, "on_each_pair's_order": {"agree": 0, "disagree": 0, "too_close_to_tell": 1}}, "PBEsol against r2SCAN": {"on_each_member's_sign": {"agree": 2, "disagree": 0}, "on_each_pair's_order": {"agree": 0, "disagree": 0, "too_close_to_tell": 1}, "mean_difference": 0.25, "mean_absolute_difference_as_percent_of_the_mean_size": 0.7, "mean_absolute_difference_in_changes_between_members_as_percent_of_their_mean_size": 33.3}, "RPBE against r2SCAN": {"on_each_member's_sign": {"agree": 2, "disagree": 0}, "on_each_pair's_order": {"agree": 0, "disagree": 0, "too_close_to_tell": 1}, "mean_difference": -3.8, "mean_absolute_difference_as_percent_of_the_mean_size": 10.5, "mean_absolute_difference_in_changes_between_members_as_percent_of_their_mean_size": 0.0}, "r2SCAN+rVV10 against r2SCAN": {"on_each_member's_sign": {"agree": 2, "disagree": 0}, "on_each_pair's_order": {"agree": 0, "disagree": 0, "too_close_to_tell": 1}, "mean_difference": 0.95, "mean_absolute_difference_as_percent_of_the_mean_size": 2.6, "mean_absolute_difference_in_changes_between_members_as_percent_of_their_mean_size": 33.3}}}, {"quantity": "Griffith's toughness at its least, in MPa√m", "methods_and_checks": ["The work of separation is the energy to part the crystal at a cut, per unit area, and so is the sum of the two new faces' energies. The rigid one moves the two sides apart with no atom relaxed, and the traction is its slope with the opening. r²SCAN relaxed a member in VASP 6.6.1 (a patched build), and any other functional is a single point on its structures, strained to its own lattice but for HSE06 and r²SCAN+rVV10. The main method missed its check against published measurements, most of them taken from abstracts or at second hand: Griffith's toughness was off by 64% (1.3 MPa√m) at the median of 12 measured planes of metallic crystals, and too low in 9, as plastic flow adds to the real one, and the order was right in 60% of the pairs whose measurements differ by over 30%. The plane of lowest toughness was one that is seen to cleave most readily in 36 of 47 crystals."], "members": [{"member": "VSi2", "note": "No wider cell was searched. From either of two starts, a single point for PBEsol's value kept under half the moments of the state that it repeats, so it may be another magnetic state's. From either of two starts, a single point for RPBE's value kept under half the moments of the state that it repeats, so it may be another magnetic state's. r²SCAN gave the host's atoms at the faces moments of up to 0.67 μB, though the crystal isn't a magnet. It tends to overstate metals' magnetism.", "r2SCAN": 1.28}, {"member": "MoSi2", "note": "No wider cell was searched. From either of two starts, a single point for PBEsol's value kept under half the moments of the state that it repeats, so it may be another magnetic state's. From either of two starts, a single point for RPBE's value kept under half the moments of the state that it repeats, so it may be another magnetic state's. r²SCAN gave the host's atoms at the faces moments of up to 0.24 μB, though the crystal isn't a magnet. It tends to overstate metals' magnetism. This crystal was treated as a metal, though r²SCAN gives it a gap of about 0.2 eV, so no hybrid was run.", "r2SCAN": 1.32}]}]}